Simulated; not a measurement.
{"formula": "Ba2AlNbO6", "space_group": "Fm-3m", "property": "point defect", "of": {"defect": "Mg on Al's site"}, "method": {"name": "r²SCAN supercell at one k-point, searched from several starting structures in PBEsol, corrected for its size, and set against HSE06's band edges", "program": "VASP 6.6.1, with our DFT code for the band edges and the permittivity, and pydefect 0.10.1 for the correction", "known_error": "Twenty-four acceptors' levels were 0.26 eV from measured ones on average, and mostly too deep; formation energies were 0.5 eV off for Schottky and Frenkel pairs, nearly all in halides, and a like calculation of neutral oxygen vacancies was 0.8 eV off."}, "notes": ["Charges from +1 to −1 were calculated, in a supercell of 60 atoms whose images lie 9.8 Å apart. There, at one mean-value k-point, away from Γ, VASP relaxed nine defect structures with PBEsol, and then, with r²SCAN, the best at each charge that the defect held. A relaxation stops, often at its first step in the second functional, once it is predicted to gain under 4 meV more in the first or 8 meV in the second, and that gain is counted. One that runs out of steps may have up to 50 meV left. The size correction (after Kumagai and Oba) uses a static permittivity of 28.", "Only the nearest neighbours are listed, so longer bonds may be left out. In such a compound of Nb, HSE06's gap may be too wide as well as too narrow, and the levels' depths err with it. The edges' error also passes into the formation energies of charged states, and of those with a shallow or localised carrier.", "The remaining notes are on the crystal's structure and ground state.", "In a wide-gap oxide of Ti, V, Nb, Ta, Mo or W, the gap in r²SCAN is typically 0 to 15% below the measured edge of absorption, by our tests."], "caution": "Some of these results are doubtful; see the notes after them.", "structure": {"cell": {"a": 7.976}, "sites": [["Ba", "8c", 0.25, 0.25, 0.25], ["Al", "4a", 0, 0, 0], ["Nb", "4b", 0.5, 0.5, 0.5], ["O", "24e", 0.2476, 0, 0]], "relaxed_in": "r²SCAN", "starting_structure": "a calculated one from the Alexandria database"}, "values": {"host_band_gap_eV": 4.49, "stable_charges": [-1], "further_charges_may_be_stable": true, "transition_levels": [], "formation_energy_with_fermi_level_at_valence_band_top_eV": {"-1": 2.24}, "formation_energy_with_fermi_level_in_mid_gap_eV": 0.0, "growth_for_these_energies": {"favours_the_defect": "most", "chemical_potentials_from_elements_at_0_K_eV": {"Mg": -5.68, "Al": -7.07}, "in_equilibrium_with": ["the phases into which the crystal would decompose, in its place", "O₂ gas at 1000 K and 1 bar", "solid BaAl₂O₄ from the Materials Project", "solid Ba₅Nb₄O₁₅ from the Materials Project", "solid Ba₃MgNb₂O₉ from the Materials Project"]}}, "ground_state": {"method": "r²SCAN", "program": "our DFT code", "energy_above_hull_meV_per_atom": 10, "magnetic_order": "none"}, "notes_on_the_results": {"notes": ["Aligned by the mean electrostatic potential, HSE06's valence-band top lies 0.78 eV below r²SCAN's, and its conduction-band bottom 0.31 eV above r²SCAN's, whose gap is 3.40 eV with the supercell's settings. Unless it is said below, a deep level stays put while those edges move, so its depth changes by that edge's shift.", "It isn't known whether the defect can turn positive.", "At a charge of −1, it has 6 O at 2.06 Å, where Al had 6 O at 1.97 Å. At a charge of 0 the defect has the localised hole. 58% of its orbital is on one O, with 24% in all on two more O nearby. The first O's bond to Al, of 1.95 Å, hardly changes, its bond to Nb, of 2.03 Å, lengthens by 0.21 Å, and its 4 bonds to Ba, of 2.81 to 2.84 Å, lengthen by between 0.01 and 0.04 Å.", "At a charge of +1 it or the atoms near it can rearrange, but the best such structure that was found misses being stable by 0.41 eV where it comes nearest: it has 6 O at 1.92 to 2.10 Å, where Al had 6 O at 1.97 Å, and two O have formed a bond of 1.55 Å.", "These energies put the crystal 10 meV per atom above its competing phases of other formulas, which is within the functional's error, so it is taken as level with them, which narrows the chemical potentials' range or fixes them.", "The following capture's numbers are only for information, and aren't settled, since the energy of one of its two charges isn't. At a charge of 0 the defect can capture an electron from the conduction-band bottom, which frees 4.04 eV. The atoms then move, by 1.9 amu^½ Å in mass-weighted distance, and give 0.93 eV to phonons, so the emission peaks at 3.11 eV. Of that relaxation, 0.34 eV is the correction for the cell's size, mostly for the ions' polarisation beyond it. The motion and its forces are only those within the cell. By the forces that set off that motion, the phonons' mean energy is 56 meV, and so the Huang–Rhys factor is 17. That makes the band 0.54 eV wide at half its height in the cold, and 0.60 eV at 300 K. The two states' parabolas cross 2.6 eV up, which is the classical barrier to capture without light. Any error in HSE06's gap passes into these energies.", "A hole traps itself beside it by 0.44 eV, and in the perfect crystal by 0.30 eV, so the defect hardly binds it, and the energy and levels at a charge of 0 aren't counted.", "These numbers aren't settled, and are only for information. With the Fermi level at the valence-band top, the formation energy came out at 2.21 eV at a charge of +1 and 1.80 eV at 0. A localised carrier's energy is from an orbital of the distorted cell without it, and moves with its band edge from r²SCAN to HSE06. Counted from the valence-band top, the runs put the level (0/−1) at 0.44 eV.", "O₂ is taken as no richer than at 1000 K and 1 bar, and all else is at 0 K. With the Fermi level less than 2.24 eV below the conduction-band bottom its energy is below zero, so it would form until it had pushed the Fermi level back."]}, "run_times": {"this_property": ["Our DFT code, r²SCAN single point (10 atoms, 4×4×4 k-mesh): 4 s on 4 vCPUs (AMD EPYC).", "Our DFT code, HSE06 single point (10 atoms, 4×4×4 k-mesh): 10 s on 16 vCPUs (AMD EPYC).", "Our DFT code, r²SCAN single point with band energies (10 atoms, 5×5×5 k-mesh, bands at 4 k-points): 6 s on 4 vCPUs (AMD EPYC).", "Our DFT code, r²SCAN DFPT Γ-point phonons, permittivity and Born charges with their ground state (10 atoms, 4×4×4 k-mesh, further k-points of its own for the field's response): 22 s on 4 vCPUs (AMD EPYC).", "pydefect, finite-size charge corrections, 12 runs: 2 to 3 s each on 4 vCPUs (AMD EPYC), summing to 26 s.", "Its runs, timed or not, include those on the perfect crystal, and any on an element, but not those behind its hull of competing phases."]}}